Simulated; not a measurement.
{"formula": "EuAu3In3", "space_group": "Pmmn", "property": "Mössbauer parameters", "of": {"nucleus": "151Eu"}, "method": {"name": "r²SCAN", "program": "dft", "known_error": "In our tests its isomer shifts missed 26 measured ones by 1.3 mm/s on average, of a range of 14."}, "notes": ["The parameters are for atoms at rest. Velocities are for the γ ray of 21.54 keV. The coupling is eQVzz, for the ground level's tabulated quadrupole moment Q of +903 mb (Stone, IAEA, INDC(NDS)-0833, 2021).", "The isomer shift is against EuF₃, from the density at the nucleus by a straight line that is fitted to the measured shifts of 26 sites. It spreads the shifts of Eu(II) about half as widely again as they are measured. For Eu(III) it has held only in oxides and a fluoride. Beside Cl and Br, r²SCAN left that ion partly divalent, and its shift 4 mm/s too low. We haven't compared this nucleus's calculated couplings with measured ones.", "Spin–orbit coupling is left out, which can move the gradients at and beside Eu, Au and In. In our tests it moved some heavy elements' by next to nothing, and Bi's in Bi₂Se₃ by over half.", "The gradients are those of the magnetic state, whose order, uneven filling of the orbitals or slight distortion can give a site a gradient or an asymmetry that the structure's symmetry forbids.", "In a metal, Eu that is really trivalent or of intermediate valence can come out too nearly divalent, with a shift that is several mm/s too low.", "The remaining notes are on the crystal's structure and ground state.", "r²SCAN puts Eu's filled 4f levels too high, which narrows the gap of a compound of divalent Eu or closes it, and its volume can be 5% too small.", "r²SCAN can choose the wrong magnetic order in a metal."], "caution": "The crystal's structure or ground state is in some doubt; see the notes after the results.", "structure": {"origin_choice": 2, "cell": {"a": 4.558, "b": 7.72, "c": 9.183}, "sites": [["Eu", "2a", 0.25, 0.25, 0.2248], ["Au", "2b", 0.25, 0.75, 0.4473], ["Au", "4e", 0.25, 0.0151, 0.9092], ["In", "2b", 0.25, 0.75, 0.1325], ["In", "4e", 0.25, 0.0492, 0.6153]], "relaxed_in": "r²SCAN", "starting_structure": "a calculated one from the Materials Project"}, "values": {"sites": {"Eu": {"isomer_shift_mm_per_s": -11.0, "quadrupole_coupling_mm_per_s": -5.18, "Vzz_1e21_V_per_m2": -4.12, "asymmetry": 0.6, "Vzz_axis": "along a"}}}, "ground_state": {"method": "r²SCAN", "program": "dft", "energy_above_hull_meV_per_atom": 0, "magnetic_order": "antiferromagnetic", "kind_of_order_is_decided_in_this_method": false}, "notes_on_the_results": {"notes": ["No hyperfine field is given, since in our tests at Eu and Gd its contact part was 3 to 8 times the whole measured field.", "The remaining notes are on the crystal's structure and ground state.", "The magnetic order is undecided, since the lowest states are too close to rank with confidence.", "Spin–orbit coupling takes the ground state's density of states at the Fermi level from 0.41 to 0.51 per eV per atom."]}, "run_times": {"this_property": ["r²SCAN single point with electric field gradients, 2 runs (28 atoms, spin-polarised): 89 s (90 k-points) and 2.4 min (160 k-points) on 16 vCPUs (AMD EPYC)."]}}